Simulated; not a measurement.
{"formula": "ZrPd5P", "space_group": "P4/mmm", "property": "orbital make-up of the electronic states", "method": {"name": "r²SCAN, with Löwdin's projections of the states", "program": "our DFT code", "known_error": "In our tests on 61 crystals, our DFT code and VASP agreed within 0.05 eV on a centre and 1 point on a share nine times in ten, but another choice of orbitals often changes a share by 10 to 60% of itself, and typically moves a centre by 0.1 eV, or by 0.3 for an early metal's d and 0.7 for a metal's p."}, "notes": ["Our DFT code projects the states on free atoms' orbitals, made orthogonal by Löwdin's method, and our own script averages over energy, so counts and shares are approximate.", "A shell's centre is the mean energy of the middle 80% of its filled states, over all its element's atoms, and its marks are the means around their 10% and 90% points. Its count includes its share of the bonds, so a formally empty shell has one too.", "Energies are from the Fermi level, and states are counted down to −12 eV, or −17 for Zr 4d and P 3p. A shell may have gaps between its marks, so its centre is a mean and needn't be a level. Weight in a distant band can pull a mark far out, and the centre too.", "Densities of states are of both spins, and are converged to about 5%, except beside narrow peaks and in dips. Those at the Fermi level are averaged over about 0.1 eV, so beside a steep edge they take in its tail.", "The rest of the states lies in shells that aren't named, such as most elements' outer s, or in no orbital, as between the atoms. Most metals' empty p shells aren't projected on, so their neighbours' counts and shares take in part of that weight."], "values": {"filled_shells": {"Zr 4d": {"electrons_per_atom": 2.7, "centre_eV": -3.65, "lower_mark_eV": -5.6, "upper_mark_eV": -1.1}, "Pd 4d": {"electrons_per_atom": 9.2, "centre_eV": -3.83, "lower_mark_eV": -5.7, "upper_mark_eV": -2.1}, "P 3p": {"electrons_per_atom": 3.6, "centre_eV": -5.36, "lower_mark_eV": -7.1, "upper_mark_eV": -1.2}}, "states_at_the_fermi_level_per_eV_per_atom": 0.36, "mean_states_per_eV_per_atom_in_ranges_from_the_fermi_level": {"−1.5 to 0 eV": 0.27, "−0.3 to 0 eV": 0.42, "0 to 0.3 eV": 0.32, "0 to 1.5 eV": 0.63}, "shares_at_the_fermi_level_percent": {"Pd 4d": 43, "P 3p": 18, "Zr 4d": 15, "the rest": 24}, "states_at_the_fermi_level_per_eV_per_atom_of_its_element": {"Zr 4d": 0.39, "Pd 4d": 0.22, "P 3p": 0.47}}, "structure": {"cell": {"a": 3.982, "c": 6.918}, "sites": [["Zr", "1a", 0, 0, 0], ["Pd", "1c", 0.5, 0.5, 0], ["Pd", "4i", 0, 0.5, 0.2934], ["P", "1d", 0.5, 0.5, 0.5]], "relaxed_in": "r²SCAN", "starting_structure": "a calculated one from the Alexandria database"}, "ground_state": {"method": "r²SCAN", "program": "our DFT code", "energy_above_hull_meV_per_atom": 0, "magnetic_order": "none"}, "notes_on_the_results": {"notes": ["Within 1.5 eV of the Fermi level the density of states, per eV and atom and averaged over about 0.1 eV, is highest (1.31) at +1.05 eV. It stays above half of that from +0.68 to +1.28 eV. Within 1.5 eV of the Fermi level it is lowest (0.17) at −1.00 eV."]}, "run_times": {"this_property": ["Our DFT code, r²SCAN single point with density of states (7 atoms, 405 k-points, 2,890-point k-mesh for the density of states): 42 s on 4 vCPUs (AMD EPYC)."]}}